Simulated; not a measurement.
{"material": "ErSb on BeTe(001)", "family": "semiconductors under one contact", "design": {"semiconductor": "BeTe", "face": "(001)", "contact": "ErSb"}, "name": "ErSb on BeTe(001)", "semiconductor": "BeTe", "semiconductor_face": "(001)", "contact": "ErSb", "contact_structure": "rock salt", "contact_space_group": "Fm-3m", "spin": "none, so any magnetic order is left out", "terminating_element": null, "segregated_element": null, "method": "Periodic cells of alternating semiconductor and contact, each with two interfaces and its own orientation of the contact, which takes the strain. The learned potential PET-MAD chose each cell's endings and arrangement. Our DFT code then relaxed all but the semiconductor's middle in r²SCAN (PAW, 480 eV). A barrier joins r²SCAN's Fermi level to the bulk's HSE06 band edges through the electrostatic potential in that middle, with spin–orbit coupling in the valence edge. It and the interface energy are means of the cell's two interfaces. The interface energy is against the bulk semiconductor and the strained contact, whose strain energy is the learned potential's, at the chemical potentials given, which are in the middle of any range that is left free, and against the pure element for any added atoms. That with no reservoir has each cell at the potentials that favour it least, of those that the two crystals allow. A relaxation has settled once its forces are under 0.12 eV/Å and the next step promises under 0.03 eV, or once they are under 0.35 eV/Å and two steps have gained under 0.03 eV.", "check_against_measurements": {"summary": "The calculated electron barriers were compared with 84 published values, for cleanly laid metals and a few silicides on 16 semiconductors, and their difference between two semiconductors under one contact was 0.42 eV off (root mean square), or 0.38 eV without two partly finished cases. Diamond, SiC, GaN and ZnO were then set aside, as their barriers had been 0.6 to 1.2 eV off in separate checks of changing the contact, and on the other eleven it was 0.30 eV off, against 0.58 eV for predicting none, with barriers that were 0.16 eV too low on average, and nearly 0.4 eV on ZnS, ZnTe and CdTe. The difference between two contacts on one III–V crystal was worse than predicting none, and so was that between two nitrides or other such compounds on Si or Ge. On Ge, counting a later comparison, six of the seven contacts that were calculated under 0.35 eV measure 0.49 to 0.60. The ordered alloys, InAs, GaSb, AlSb, AlP, BP, BAs, BeTe, CdSe, the polar faces of CdS, compound contacts on any of these but Si and Ge, hole barriers, interface energies and the effect of changing the face are unchecked.", "properties": {"electron barrier": {"bar": "missed, with an error in a change of 0.42 eV, against a bar of 0.40 and 1.50 for predicting no change, once two partly finished cases are counted", "least_change_taken_as_resolved": "0.45 eV"}}, "failed": {"a barrier's change between two contacts on one III–V crystal": "an error in a change of 0.22 eV, against a bar of 0.40 and 0.17 for predicting no change", "a barrier's change between two nitrides or other such compounds on Si or Ge": "an error in a change of 0.36 eV, against a bar of 0.40 and 0.26 for predicting no change"}}, "known_limit": "Where our DFT code holds a lanthanide's 4f shell in the core, it uses pslibrary's PAW files with an added f projector. That projector was set by agreement with VASP, so a repeat in VASP isn't wholly independent.", "notes": ["the 4f electrons of Er are held in the core, as for a trivalent atom", "every interface is clean and at 0 K; the search lets the outer 3 to 4 Å of each crystal mix, which for a reactive metal can take up most or all of the contact, as that may be only 11 Å thick", "the search is short and can miss the lowest arrangement, and the barriers have no image lowering or band bending", "the k-mesh is shifted to leave out the zone's centre, so states at a band's very edge aren't sampled; a negative barrier means that the Fermi level lies in the band, and its size is rough", "VASP supplied the band edges' small steps from the k-mesh to the true extrema, and the spin–orbit shift", "the learned potential was given Y in place of Er"], "caution": "Some of these results are doubtful; see the notes after them.", "electron_barrier_eV": 2.03, "hole_barrier_eV": 0.38, "hse06_band_gap_eV": 2.41, "interface_energy_J_per_m2": 0.26, "interface_energy_with_no_reservoir_J_per_m2": 1.07, "values_are": "means over the cells", "cells_without_a_result": 0, "barrier_standard_error_eV": 0.13, "barrier_standard_error_is": "from the difference between a cell's two interfaces", "chemical_potentials_against_the_elements_eV": {"Be": -0.47, "Te": -0.47, "Er": -1.34, "Sb": -1.34}, "cells": [{"contact_face": "(100)", "contact_strains_percent": [3.2, 3.2], "area_angstrom2": 80.1, "formula": "Be40Er21Sb17Te47", "electron_barrier_eV": 2.11, "hole_barrier_eV": 0.3, "interface_energy_J_per_m2": 0.23, "rough_electron_barriers_at_the_semiconductors_upper_and_lower_faces_from_the_field_in_its_middle_eV": [1.97, 2.24], "k_mesh": [4, 4, 1], "largest_force_eV_per_angstrom": 0.058, "relaxation_settled": true, "thickest_mixed_layer_angstrom": 2.6, "contact_atoms": 38, "contact_atoms_over_3.6_angstrom_from_the_semiconductors": 24, "structure_from_the_learned_potential": {"lattice_angstrom": [[4.002, 8.005, 0.0], [-8.005, 4.002, 0.0], [0.62, -0.179, 41.191]], "species": ["Te", "Sb", "Sb", "Te", "Er", "Er", "Er", "Er", "Te", "Te", "Te", "Te", "Be", "Be", "Be", "Be", "Be", "Te", "Te", "Te", "Te", "Te", "Be", "Be", "Be", "Be", "Be", "Te", "Te", "Te", "Te", "Te", "Be", "Be", "Be", "Be", "Be", "Te", "Te", "Te", "Te", "Te", "Be", "Be", "Be", "Be", "Be", "Te", "Te", "Te", "Te", "Te", "Be", "Be", "Be", "Be", "Be", "Te", "Te", "Te", "Te", "Te", "Be", "Be", "Be", "Be", "Be", "Te", "Te", "Te", "Te", "Te", "Be", "Be", "Be", "Be", "Be", "Te", "Te", "Te", "Te", "Te", "Be", "Be", "Be", "Be", "Be", "Te", "Te", "Te", "Te", "Te", "Er", "Er", "Er", "Er", "Sb", "Sb", "Er", "Sb", "Te", "Er", "Er", "Er", "Er", "Sb", "Sb", "Sb", "Sb", "Er", "Er", "Er", "Er", "Sb", "Sb", "Sb", "Sb", "Er", "Er", "Er", "Er", "Sb", "Sb", "Sb", "Sb"], "cartesian_positions_angstrom": [[-7.642, 4.317, -14.507], [-1.709, 6.337, -14.451], [-5.683, 8.193, -14.434], [-3.636, 2.201, -14.21], [-2.794, 9.24, -14.278], [-4.573, 5.321, -14.259], [-0.574, 3.456, -14.023], [1.334, 7.082, -14.073], [0.088, 5.965, -11.468], [-3.926, 9.889, -11.49], [-4.054, 5.78, -11.33], [0.032, 2.028, -11.206], [-7.078, 3.861, -10.624], [-1.972, 6.091, -10.053], [2.05, 5.931, -10.051], [-5.892, 6.13, -9.824], [-1.551, 2.017, -9.475], [-1.982, 8.064, -8.612], [-1.987, 4.087, -8.484], [1.974, 7.938, -8.498], [-5.947, 8.089, -8.446], [-6.063, 4.08, -8.454], [-3.884, 7.998, -7.128], [-0.104, 7.979, -7.129], [-3.981, 3.992, -7.086], [0.032, 4.034, -7.056], [3.969, 8.003, -7.032], [-0.002, 9.992, -5.683], [-4.002, 5.999, -5.666], [-3.99, 9.99, -5.65], [-0.007, 2.016, -5.646], [0.0, 6.018, -5.641], [2.001, 6.004, -4.245], [-2.001, 2.001, -4.245], [-2.001, 6.004, -4.245], [-2.001, 10.006, -4.245], [-6.004, 6.004, -4.245], [2.001, 8.005, -2.83], [-2.001, 4.002, -2.83], [-2.001, 8.005, -2.83], [-6.004, 4.002, -2.83], [-6.004, 8.005, -2.83], [-4.002, 8.005, -1.415], [0.0, 0.0, -1.415], [0.0, 4.002, -1.415], [0.0, 8.005, -1.415], [-4.002, 4.002, -1.415], [-4.002, 10.006, 0.0], [0.0, 2.001, 0.0], [0.0, 6.004, 0.0], [0.0, 10.006, 0.0], [-4.002, 6.004, 0.0], [-2.001, 6.004, 1.415], [-2.001, 10.006, 1.415], [-6.004, 6.004, 1.415], [2.001, 6.004, 1.415], [-2.001, 2.001, 1.415], [-2.001, 8.005, 2.83], [-6.004, 4.002, 2.83], [-6.004, 8.005, 2.83], [2.001, 8.005, 2.83], [-2.001, 4.002, 2.83], [0.0, 4.002, 4.245], [0.0, 8.005, 4.245], [-4.002, 4.002, 4.245], [-4.002, 8.005, 4.245], [4.002, 8.005, 4.245], [-0.003, 6.005, 5.683], [0.0, 10.002, 5.683], [-3.995, 5.99, 5.646], [-4.006, 10.006, 5.633], [-0.01, 2.013, 5.65], [-6.004, 6.005, 7.035], [-2.033, 9.981, 7.077], [2.027, 6.028, 7.079], [-1.988, 1.992, 7.107], [-2.023, 6.011, 7.105], [-6.107, 4.013, 8.434], [-5.904, 7.993, 8.436], [-2.008, 4.001, 8.549], [-2.06, 7.99, 8.513], [2.049, 8.015, 8.513], [0.203, 4.023, 9.871], [-0.007, 7.991, 9.811], [-4.218, 3.979, 9.878], [-7.997, 4.001, 10.052], [-4.019, 8.016, 10.057], [0.18, 6.042, 11.234], [-0.183, 9.938, 11.23], [0.17, 2.095, 11.398], [-4.192, 5.917, 11.417], [-4.002, 10.019, 11.501], [-2.024, 3.988, 11.903], [-1.976, 9.299, 13.907], [1.998, 6.899, 13.87], [0.11, 2.904, 14.644], [-2.931, 2.218, 14.514], [-7.062, 4.025, 14.547], [-4.212, 5.198, 14.629], [-5.036, 8.114, 14.55], [-1.128, 6.024, 14.552], [-7.064, 4.021, 17.606], [-3.038, 2.061, 17.593], [-5.028, 8.131, 17.603], [-1.031, 6.099, 17.619], [1.937, 7.087, 17.479], [-2.018, 9.074, 17.459], [-0.035, 3.078, 17.69], [-4.049, 5.089, 17.667], [-2.03, 9.08, 20.635], [1.956, 7.078, 20.668], [-4.036, 5.071, 20.72], [-0.042, 3.073, 20.764], [-5.04, 8.084, 20.679], [-1.041, 6.082, 20.677], [-7.052, 4.077, 20.649], [-3.04, 2.072, 20.708], [-1.024, 6.068, 23.729], [-5.058, 8.077, 23.737], [-3.026, 2.053, 23.814], [-7.046, 4.066, 23.691], [-4.037, 5.052, 23.795], [-0.054, 3.073, 23.896], [-2.037, 9.088, 23.77], [1.963, 7.08, 23.838]]}, "structure_relaxed_in_r2scan": {"lattice_angstrom": [[4.002, 8.005, 0.0], [-8.005, 4.002, 0.0], [0.618, -0.181, 41.034]], "species": ["Te", "Sb", "Sb", "Te", "Er", "Er", "Er", "Er", "Te", "Te", "Te", "Te", "Be", "Be", "Be", "Be", "Be", "Te", "Te", "Te", "Te", "Te", "Be", "Be", "Be", "Be", "Be", "Te", "Te", "Te", "Te", "Te", "Be", "Be", "Be", "Be", "Be", "Te", "Te", "Te", "Te", "Te", "Be", "Be", "Be", "Be", "Be", "Te", "Te", "Te", "Te", "Te", "Be", "Be", "Be", "Be", "Be", "Te", "Te", "Te", "Te", "Te", "Be", "Be", "Be", "Be", "Be", "Te", "Te", "Te", "Te", "Te", "Be", "Be", "Be", "Be", "Be", "Te", "Te", "Te", "Te", "Te", "Be", "Be", "Be", "Be", "Be", "Te", "Te", "Te", "Te", "Te", "Er", "Er", "Er", "Er", "Sb", "Sb", "Er", "Sb", "Te", "Er", "Er", "Er", "Er", "Sb", "Sb", "Sb", "Sb", "Er", "Er", "Er", "Er", "Sb", "Sb", "Sb", "Sb", "Er", "Er", "Er", "Er", "Sb", "Sb", "Sb", "Sb"], "cartesian_positions_angstrom": [[-7.671, 4.284, -14.445], [-1.743, 6.331, -14.408], [-5.696, 8.209, -14.366], [-3.67, 2.218, -14.156], [-2.826, 9.27, -14.254], [-4.602, 5.34, -14.228], [-0.58, 3.471, -14.002], [1.256, 7.094, -14.105], [0.097, 5.982, -11.473], [-3.846, 9.802, -11.423], [-4.064, 5.738, -11.324], [0.024, 2.002, -11.217], [-7.088, 3.836, -10.635], [-1.971, 6.076, -10.037], [2.074, 5.946, -10.044], [-5.906, 6.134, -9.812], [-1.552, 2.013, -9.478], [-1.976, 8.039, -8.603], [-1.98, 4.084, -8.49], [1.984, 7.939, -8.502], [-5.948, 8.093, -8.46], [-6.05, 4.07, -8.472], [-3.892, 8.001, -7.124], [-0.084, 7.973, -7.12], [-3.967, 3.998, -7.075], [0.038, 4.036, -7.054], [3.989, 8.013, -7.04], [-0.003, 9.991, -5.689], [-4.005, 6.004, -5.67], [-3.985, 9.996, -5.658], [-0.008, 2.018, -5.652], [0.002, 6.016, -5.644], [2.001, 6.004, -4.245], [-2.001, 2.001, -4.245], [-2.001, 6.004, -4.245], [-2.001, 10.006, -4.245], [-6.004, 6.004, -4.245], [2.001, 8.005, -2.83], [-2.001, 4.002, -2.83], [-2.001, 8.005, -2.83], [-6.004, 4.002, -2.83], [-6.004, 8.005, -2.83], [-4.002, 8.005, -1.415], [0.0, 0.0, -1.415], [0.0, 4.002, -1.415], [0.0, 8.005, -1.415], [-4.002, 4.002, -1.415], [-4.002, 10.006, 0.0], [0.0, 2.001, 0.0], [0.0, 6.004, 0.0], [0.0, 10.006, 0.0], [-4.002, 6.004, 0.0], [-2.001, 6.004, 1.415], [-2.001, 10.006, 1.415], [-6.004, 6.004, 1.415], [2.001, 6.004, 1.415], [-2.001, 2.001, 1.415], [-2.001, 8.005, 2.83], [-6.004, 4.002, 2.83], [-6.004, 8.005, 2.83], [2.001, 8.005, 2.83], [-2.001, 4.002, 2.83], [0.0, 4.002, 4.245], [0.0, 8.005, 4.245], [-4.002, 4.002, 4.245], [-4.002, 8.005, 4.245], [4.002, 8.005, 4.245], [-0.004, 6.004, 5.696], [0.0, 10.007, 5.693], [-3.997, 5.992, 5.66], [-4.001, 10.007, 5.65], [-0.005, 2.015, 5.663], [-6.0, 6.007, 7.057], [-2.027, 9.994, 7.092], [2.029, 6.022, 7.088], [-1.985, 1.997, 7.113], [-2.024, 6.016, 7.116], [-6.084, 4.02, 8.479], [-5.919, 7.996, 8.472], [-2.007, 4.008, 8.574], [-2.054, 8.002, 8.531], [2.05, 8.018, 8.522], [0.184, 4.032, 9.897], [0.003, 7.999, 9.82], [-4.186, 3.99, 9.916], [-7.995, 4.008, 10.051], [-4.019, 8.026, 10.059], [0.172, 6.062, 11.249], [-0.177, 9.941, 11.256], [0.136, 2.103, 11.437], [-4.157, 5.935, 11.459], [-4.004, 10.031, 11.515], [-2.011, 4.008, 11.924], [-2.0, 9.346, 13.9], [2.016, 6.836, 13.876], [0.093, 2.89, 14.643], [-2.943, 2.206, 14.492], [-7.057, 4.046, 14.543], [-4.198, 5.186, 14.618], [-5.033, 8.077, 14.549], [-1.114, 5.969, 14.546], [-7.066, 4.021, 17.58], [-3.045, 2.058, 17.568], [-5.034, 8.118, 17.581], [-1.038, 6.089, 17.59], [1.941, 7.075, 17.453], [-2.025, 9.065, 17.438], [-0.035, 3.066, 17.657], [-4.049, 5.08, 17.631], [-2.033, 9.08, 20.581], [1.948, 7.079, 20.608], [-4.044, 5.062, 20.657], [-0.053, 3.063, 20.706], [-5.048, 8.078, 20.636], [-1.044, 6.07, 20.625], [-7.056, 4.065, 20.606], [-3.042, 2.066, 20.662], [-1.044, 6.074, 23.64], [-5.053, 8.074, 23.657], [-3.032, 2.057, 23.755], [-7.05, 4.07, 23.623], [-4.044, 5.056, 23.708], [-0.052, 3.076, 23.815], [-2.043, 9.08, 23.683], [1.954, 7.072, 23.743]]}}, {"contact_face": "(311)", "contact_strains_percent": [6.5, -3.6], "area_angstrom2": 96.1, "formula": "Be48Er21Sb17Te56", "electron_barrier_eV": 1.95, "hole_barrier_eV": 0.46, "interface_energy_J_per_m2": 0.28, "rough_electron_barriers_at_the_semiconductors_upper_and_lower_faces_from_the_field_in_its_middle_eV": [1.72, 2.18], "k_mesh": [4, 2, 1], "largest_force_eV_per_angstrom": 0.055, "relaxation_settled": true, "thickest_mixed_layer_angstrom": 1.5, "contact_atoms": 38, "contact_atoms_over_3.6_angstrom_from_the_semiconductors": 21, "structure_from_the_learned_potential": {"lattice_angstrom": [[-8.005, 0.0, 0.0], [-4.002, -12.007, 0.0], [-2.025, 3.619, 37.777]], "species": ["Sb", "Sb", "Sb", "Er", "Er", "Er", "Sb", "Sb", "Sb", "Te", "Er", "Er", "Er", "Te", "Te", "Te", "Te", "Te", "Te", "Be", "Be", "Be", "Be", "Be", "Be", "Te", "Te", "Te", "Te", "Te", "Te", "Be", "Be", "Be", "Be", "Be", "Be", "Te", "Te", "Te", "Te", "Te", "Te", "Be", "Be", "Be", "Be", "Be", "Be", "Te", "Te", "Te", "Te", "Te", "Te", "Be", "Be", "Be", "Be", "Be", "Be", "Te", "Te", "Te", "Te", "Te", "Te", "Be", "Be", "Be", "Be", "Be", "Be", "Te", "Te", "Te", "Te", "Te", "Te", "Be", "Be", "Be", "Be", "Be", "Be", "Te", "Te", "Te", "Te", "Te", "Te", "Be", "Be", "Be", "Be", "Be", "Be", "Te", "Te", "Te", "Te", "Te", "Te", "Be", "Be", "Be", "Be", "Be", "Be", "Te", "Te", "Te", "Te", "Te", "Te", "Er", "Er", "Er", "Te", "Sb", "Sb", "Er", "Er", "Er", "Sb", "Sb", "Sb", "Er", "Er", "Er", "Sb", "Sb", "Sb", "Er", "Er", "Er", "Sb", "Sb", "Sb", "Er", "Er", "Er"], "cartesian_positions_angstrom": [[-11.151, -11.872, -16.66], [-5.776, -3.833, -16.126], [-4.435, -7.921, -16.116], [-4.388, -1.204, -15.382], [-9.73, -9.37, -15.42], [-3.18, -5.356, -15.092], [-6.976, -10.621, -14.726], [-8.539, -6.748, -14.589], [-1.875, -2.661, -14.557], [-10.805, -11.907, -13.923], [-7.51, -4.042, -13.493], [-6.236, -8.148, -12.936], [-1.837, -0.198, -12.421], [-4.094, -5.973, -11.748], [-4.025, -2.073, -11.425], [-4.151, -9.908, -11.305], [-7.908, -6.065, -11.25], [-7.975, -10.044, -11.256], [-7.938, -2.14, -11.133], [-2.107, -6.075, -10.127], [-10.04, -9.978, -9.944], [-5.886, -5.932, -9.961], [-2.081, -2.131, -9.909], [-5.871, -1.918, -9.867], [-6.052, -9.962, -9.781], [-10.047, -7.978, -8.546], [-2.034, -4.119, -8.532], [-10.013, -11.952, -8.475], [-5.933, -3.974, -8.481], [-5.978, -7.926, -8.441], [-2.012, -0.054, -8.469], [-7.994, -4.029, -7.134], [-8.023, -7.959, -7.108], [-3.993, -7.998, -7.057], [-8.014, -11.991, -7.068], [-3.98, -4.024, -7.052], [-8.01, -0.015, -7.074], [-8.01, -5.992, -5.657], [-8.006, -2.026, -5.675], [-3.995, -6.01, -5.63], [-3.998, -2.0, -5.654], [-8.005, -9.978, -5.671], [-4.002, -10.013, -5.655], [-6.004, -10.006, -4.245], [-6.004, -6.004, -4.245], [-10.006, -10.006, -4.245], [-2.001, -6.004, -4.245], [-2.001, -2.001, -4.245], [-6.004, -2.001, -4.245], [-6.004, -8.005, -2.83], [-6.004, -4.002, -2.83], [-10.006, -8.005, -2.83], [-2.001, -4.002, -2.83], [-2.001, 0.0, -2.83], [-6.004, 0.0, -2.83], [-4.002, -12.007, -1.415], [-4.002, -8.005, -1.415], [-8.005, -12.007, -1.415], [-8.005, -8.005, -1.415], [-8.005, -4.002, -1.415], [-4.002, -4.002, -1.415], [-4.002, -10.006, 0.0], [-4.002, -6.004, 0.0], [-8.005, -10.006, 0.0], [-8.005, -6.004, 0.0], [-8.005, -2.001, 0.0], [-4.002, -2.001, 0.0], [-6.004, -2.001, 1.415], [-10.006, -10.006, 1.415], [-2.001, -2.001, 1.415], [-6.004, -10.006, 1.415], [-6.004, -6.004, 1.415], [-2.001, -6.004, 1.415], [-6.004, 0.0, 2.83], [-10.006, -8.005, 2.83], [-2.001, 0.0, 2.83], [-6.004, -8.005, 2.83], [-6.004, -4.002, 2.83], [-2.001, -4.002, 2.83], [-4.002, -4.002, 4.245], [-8.005, -12.007, 4.245], [-8.005, -4.002, 4.245], [-4.002, -12.007, 4.245], [-4.002, -8.005, 4.245], [-8.005, -8.005, 4.245], [-3.989, -1.987, 5.644], [-8.017, -10.005, 5.684], [-8.011, -2.011, 5.684], [-4.019, -10.024, 5.638], [-3.997, -5.998, 5.624], [-7.995, -6.004, 5.698], [-5.97, -2.001, 7.056], [-2.045, -5.979, 7.071], [-5.993, -10.044, 7.081], [-10.056, -10.004, 7.075], [-5.944, -6.023, 7.085], [-2.03, -1.984, 7.107], [-5.826, -3.995, 8.467], [-6.12, -0.016, 8.477], [-10.131, -7.979, 8.464], [-5.918, -8.048, 8.483], [-1.984, -3.989, 8.524], [-6.066, -12.008, 8.564], [-8.031, -7.964, 9.658], [-7.873, -3.954, 9.757], [-8.155, -11.925, 9.861], [-0.061, -0.022, 10.047], [-3.901, -4.046, 10.066], [-4.028, -8.114, 10.117], [-7.598, -6.002, 10.919], [-8.541, -9.837, 11.125], [-7.886, -2.117, 11.28], [-4.235, -10.124, 11.579], [-4.146, -1.862, 11.517], [-3.695, -5.96, 11.787], [-1.987, -3.392, 13.077], [-6.933, -11.357, 13.027], [-8.899, -7.361, 13.04], [-6.361, -8.67, 14.237], [-7.621, -4.793, 14.238], [-0.881, -0.918, 14.453], [-4.983, -6.1, 14.816], [-3.698, -10.277, 14.87], [-6.135, -2.167, 14.062], [-8.993, -11.682, 15.549], [-3.734, -3.568, 15.734], [-10.394, -7.656, 15.714], [-9.115, -5.056, 16.848], [-2.504, -1.086, 16.984], [-7.804, -9.158, 16.84], [-5.052, -10.507, 17.725], [-6.365, -6.54, 17.633], [-7.773, -2.498, 17.749], [-3.638, -7.93, 18.524], [-5.204, -3.928, 18.67], [-10.455, -12.004, 18.703], [-3.868, -1.439, 19.718], [-9.118, -9.414, 19.575], [-2.492, -5.322, 19.555], [-6.468, -10.902, 20.488], [-7.779, -6.746, 20.346], [-9.007, -2.821, 20.58]]}, "structure_relaxed_in_r2scan": {"lattice_angstrom": [[-8.005, 0.0, 0.0], [-4.002, -12.007, 0.0], [-2.098, 3.623, 37.649]], "species": ["Sb", "Sb", "Sb", "Er", "Er", "Er", "Sb", "Sb", "Sb", "Te", "Er", "Er", "Er", "Te", "Te", "Te", "Te", "Te", "Te", "Be", "Be", "Be", "Be", "Be", "Be", "Te", "Te", "Te", "Te", "Te", "Te", "Be", "Be", "Be", "Be", "Be", "Be", "Te", "Te", "Te", "Te", "Te", "Te", "Be", "Be", "Be", "Be", "Be", "Be", "Te", "Te", "Te", "Te", "Te", "Te", "Be", "Be", "Be", "Be", "Be", "Be", "Te", "Te", "Te", "Te", "Te", "Te", "Be", "Be", "Be", "Be", "Be", "Be", "Te", "Te", "Te", "Te", "Te", "Te", "Be", "Be", "Be", "Be", "Be", "Be", "Te", "Te", "Te", "Te", "Te", "Te", "Be", "Be", "Be", "Be", "Be", "Be", "Te", "Te", "Te", "Te", "Te", "Te", "Be", "Be", "Be", "Be", "Be", "Be", "Te", "Te", "Te", "Te", "Te", "Te", "Er", "Er", "Er", "Te", "Sb", "Sb", "Er", "Er", "Er", "Sb", "Sb", "Sb", "Er", "Er", "Er", "Sb", "Sb", "Sb", "Er", "Er", "Er", "Sb", "Sb", "Sb", "Er", "Er", "Er"], "cartesian_positions_angstrom": [[-11.116, -11.858, -16.662], [-5.758, -3.827, -16.089], [-4.383, -7.913, -16.115], [-4.359, -1.189, -15.366], [-9.693, -9.381, -15.427], [-3.159, -5.332, -15.092], [-6.955, -10.622, -14.715], [-8.527, -6.748, -14.587], [-1.861, -2.652, -14.541], [-10.777, -11.893, -13.924], [-7.519, -4.049, -13.472], [-6.274, -8.159, -12.872], [-1.843, -0.207, -12.417], [-4.117, -5.993, -11.759], [-4.039, -2.038, -11.42], [-4.163, -9.918, -11.321], [-7.93, -6.056, -11.252], [-7.977, -10.045, -11.251], [-7.932, -2.127, -11.16], [-2.12, -6.067, -10.104], [-10.057, -9.992, -9.93], [-5.896, -5.942, -9.954], [-2.074, -2.124, -9.912], [-5.89, -1.936, -9.85], [-6.046, -9.973, -9.782], [-10.051, -7.985, -8.554], [-2.044, -4.105, -8.541], [-10.016, -11.961, -8.475], [-5.945, -3.985, -8.482], [-5.984, -7.937, -8.454], [-2.011, -0.052, -8.474], [-8.003, -4.028, -7.129], [-8.022, -7.964, -7.108], [-4.0, -8.0, -7.06], [-8.012, -11.994, -7.068], [-3.987, -4.023, -7.056], [-8.013, -0.015, -7.07], [-8.013, -5.995, -5.665], [-8.008, -2.025, -5.677], [-3.997, -6.009, -5.638], [-4.001, -2.001, -5.659], [-8.006, -9.981, -5.675], [-4.004, -10.011, -5.659], [-6.004, -10.006, -4.245], [-6.004, -6.004, -4.245], [-10.006, -10.006, -4.245], [-2.001, -6.004, -4.245], [-2.001, -2.001, -4.245], [-6.004, -2.001, -4.245], [-6.004, -8.005, -2.83], [-6.004, -4.002, -2.83], [-10.006, -8.005, -2.83], [-2.001, -4.002, -2.83], [-2.001, 0.0, -2.83], [-6.004, 0.0, -2.83], [-4.002, -12.007, -1.415], [-4.002, -8.005, -1.415], [-8.005, -12.007, -1.415], [-8.005, -8.005, -1.415], [-8.005, -4.002, -1.415], [-4.002, -4.002, -1.415], [-4.002, -10.006, 0.0], [-4.002, -6.004, 0.0], [-8.005, -10.006, 0.0], [-8.005, -6.004, 0.0], [-8.005, -2.001, 0.0], [-4.002, -2.001, 0.0], [-6.004, -2.001, 1.415], [-10.006, -10.006, 1.415], [-2.001, -2.001, 1.415], [-6.004, -10.006, 1.415], [-6.004, -6.004, 1.415], [-2.001, -6.004, 1.415], [-6.004, 0.0, 2.83], [-10.006, -8.005, 2.83], [-2.001, 0.0, 2.83], [-6.004, -8.005, 2.83], [-6.004, -4.002, 2.83], [-2.001, -4.002, 2.83], [-4.002, -4.002, 4.245], [-8.005, -12.007, 4.245], [-8.005, -4.002, 4.245], [-4.002, -12.007, 4.245], [-4.002, -8.005, 4.245], [-8.005, -8.005, 4.245], [-3.987, -1.986, 5.653], [-8.017, -10.005, 5.688], [-8.007, -2.01, 5.691], [-4.014, -10.023, 5.649], [-3.995, -6.0, 5.633], [-7.995, -6.003, 5.704], [-5.966, -1.996, 7.068], [-2.042, -5.989, 7.08], [-5.992, -10.045, 7.081], [-10.048, -10.006, 7.084], [-5.942, -6.019, 7.086], [-2.023, -1.987, 7.111], [-5.822, -3.994, 8.486], [-6.098, -0.013, 8.505], [-10.118, -7.986, 8.488], [-5.928, -8.05, 8.487], [-1.978, -3.992, 8.532], [-6.053, -12.008, 8.573], [-8.02, -7.95, 9.688], [-7.871, -3.973, 9.756], [-8.135, -11.923, 9.888], [-0.05, -0.029, 10.048], [-3.887, -4.046, 10.081], [-4.037, -8.175, 10.096], [-7.565, -5.99, 10.958], [-8.478, -9.826, 11.169], [-7.894, -2.13, 11.292], [-4.252, -10.149, 11.6], [-4.111, -1.854, 11.56], [-3.639, -5.944, 11.844], [-1.972, -3.38, 13.096], [-6.927, -11.351, 13.071], [-8.893, -7.345, 13.042], [-6.351, -8.66, 14.236], [-7.593, -4.795, 14.253], [-0.854, -0.913, 14.452], [-4.951, -6.104, 14.82], [-3.697, -10.264, 14.868], [-6.146, -2.165, 14.029], [-8.998, -11.679, 15.542], [-3.716, -3.562, 15.707], [-10.367, -7.656, 15.687], [-9.128, -5.05, 16.804], [-2.504, -1.076, 16.944], [-7.794, -9.151, 16.814], [-5.062, -10.501, 17.689], [-6.374, -6.528, 17.595], [-7.792, -2.503, 17.73], [-3.647, -7.919, 18.445], [-5.204, -3.928, 18.6], [-10.472, -11.992, 18.644], [-3.882, -1.433, 19.642], [-9.15, -9.4, 19.493], [-2.494, -5.317, 19.478], [-6.518, -10.89, 20.434], [-7.814, -6.735, 20.277], [-9.047, -2.818, 20.514]]}}], "notes_on_the_results": {"notes": ["in cells 1 and 2 the two interfaces together are rich in the semiconductor's anions, as the search could choose among a face's endings and add atoms; a real contact with fewer to draw on could have another barrier", "in all of its cells the two crystals have mixed, so the interface isn't abrupt: the barrier there is that of the mixed layer found, and not of the contact's own crystal and face, and the interface energy includes the heat of that reaction, as far as this thin cell and short search let it go", "the search could add or remove atoms at the chemical potentials given, as if from a reservoir, and the interface energy includes what that gained; had the two crystals been their only source, with pure elements left over, the same cells would give 1.07 J/m², or less if those elements reacted in turn"]}, "run_times": ["structure search with the learned potential PET-MAD, 2 runs (125 to 142 atoms): 584 to 610 s each on 16 vCPUs (AMD EPYC).", "r²SCAN relaxation in our DFT code, 2 runs (125 to 142 atoms): 153 to 160 s each on 16 vCPUs (AMD EPYC).", "r²SCAN single point in our DFT code (125 atoms): 1,285 s on 16 vCPUs (AMD EPYC).", "r²SCAN single point in our DFT code (142 atoms): 172 s on 16 vCPUs (AMD EPYC)."]}